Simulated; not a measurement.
{"formula": "Ra2Pu2O7", "space_group": "Imma", "property": "Bader charges", "method": {"name": "r²SCAN+U (U = 1 eV on Pu), with Bader's analysis of the density", "program": "our DFT code", "known_error": "In our tests on over 100 crystals, our DFT code's and VASP's mean charges of an element differed by 0.01 e in the median, and by about 0.3 e at most, in perchlorates, where our DFT code's match a calculation with all the electrons."}, "notes": ["A Bader charge is not an oxidation state: in a salt it's usually smaller, and in an alloy it also counts how the atoms share the space.", "Our own script averages the atoms' charges, and gives any maximum of the density on a bond between two like atoms of a non-metal or metalloid to those atoms.", "The values leave out spin–orbit coupling.", "The remaining notes are on the crystal's structure and ground state.", "Nearly all the compounds of Ra from which the hull is built are copies of like elements' compounds, so a missing competing phase is likelier than usual.", "r²SCAN+U can choose the wrong magnetic order, or give one to a crystal that really has none."], "caution": "The crystal's structure or ground state is in some doubt; see the notes after the results.", "structure": {"cell": {"a": 8.241, "b": 11.352, "c": 8.299}, "sites": [["Ra", "4a", 0, 0, 0], ["Ra", "4c", 0.25, 0.25, 0.25], ["Pu", "4b", 0, 0, 0.5], ["Pu", "4d", 0.25, 0.25, 0.75], ["O", "4e", 0, 0.25, 0.8416], ["O", "8h", 0, 0.0916, 0.2918], ["O", "16j", 0.2026, 0.1194, 0.5707]], "relaxed_in": "r²SCAN+U (U = 1 eV on Pu)", "starting_structure": "a guess, made by putting other elements into another crystal's structure, with its cell estimated from like compounds, by learned potentials and a fit to DFT's volumes"}, "values": {"mean_charges_e": {"Ra": 1.64, "Pu": 2.62, "O": -1.22}, "mean_basin_volumes_Å3": {"Ra": 27.7, "Pu": 15.1, "O": 15.5}}, "ground_state": {"method": "r²SCAN+U", "program": "our DFT code", "energy_above_hull_meV_per_atom": 5, "magnetic_order": "ferromagnetic"}, "notes_on_the_results": {"notes": ["The remaining notes are on the crystal's structure and ground state.", "The ground state's moments on plutonium are the spins alone, without the orbital moments that spin–orbit coupling brings. The real moments on plutonium, and their order, may be quite different, or they may vanish."]}, "run_times": {"this_property": ["Our DFT code, r²SCAN+U single point with Bader charges (22 atoms, 128 k-points, spin-polarised): 2.3 min on 16 vCPUs (Intel Xeon)."]}}